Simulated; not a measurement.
{"formula": "RuMo2Se4", "space_group": "P-1", "property": "point defect", "of": {"defect": "I on Se's site", "site": ["Se", "2i", 0.2769, 0.7873, 0.7835]}, "method": {"name": "DD-RSH-CAM supercell at one k-point, with the atoms held where r²SCAN left them after a search in PBEsol, and corrected for its size", "program": "VASP 6.6.1, with our DFT code for the band gap and the permittivities, and pydefect 0.10.1 for the correction", "known_error": "Seventeen donors' levels were 0.19 eV from measured ones on average, but the six deeper than 0.1 eV were 0.4 off and the worst 1.7."}, "notes": ["Only the nearest neighbours are listed, so longer bonds may be left out.", "A shallow level's depth isn't the hybrid's own, since the model takes its mass and permittivity from the study in r²SCAN."], "caution": "Some of these results are doubtful; see the notes after them.", "values": {"host_band_gap_eV": 0.91, "stable_charges": [1, 0], "transition_levels": [{"charges": "+1/0", "above_valence_band_eV": 0.87, "below_conduction_band_eV": 0.03, "kind": "shallow donor"}]}, "structure": {"cell": {"a": 6.705, "b": 6.709, "c": 6.814, "alpha": 92.14, "beta": 94.38, "gamma": 94.02}, "sites": [["Ru", "2i", 0.0504, 0.4108, 0.238], ["Mo", "2i", 0.0845, 0.7625, 0.448], ["Mo", "2i", 0.2633, 0.4589, 0.5906], ["Se", "2i", 0.1222, 0.285, 0.8825], ["Se", "2i", 0.2304, 0.1311, 0.3809], ["Se", "2i", 0.2769, 0.7873, 0.7835], ["Se", "2i", 0.3705, 0.6265, 0.2716]], "relaxed_in": "r²SCAN", "starting_structure": "a calculated one from the Materials Project"}, "ground_state": {"method": "r²SCAN", "program": "our DFT code", "energy_above_hull_meV_per_atom": 0, "magnetic_order": "none"}, "notes_on_the_results": {"notes": ["Charges from +1 to −1 were calculated, in a supercell of 56 atoms whose images lie 10.9 Å apart. There, at one mean-value k-point, away from Γ, VASP relaxed twelve defect structures with PBEsol, and then, with r²SCAN, the best at each charge that the defect held. A relaxation stops, often at its first step in the second functional, once it is predicted to gain under 4 meV more in the first or 8 meV in the second, and that gain is counted. One that runs out of steps may have up to 50 meV left. The size correction (after Kumagai and Oba) uses a static permittivity of 13.6 to 18.0 by axis. Of three sites it is on the one that is lowest at a charge of +1, by 0.25 and 0.36 eV in PBEsol. Its other charges were started only there, and on another site its levels may differ. Of the four sites that Se has, only three were calculated.", "VASP then ran DD-RSH-CAM on two of the defect's structures and on the perfect cell, with the atoms held. Those are the states that were stable in r²SCAN or might become so, and the hybrid hasn't tested any other charge. The valence-band top is the perfect cell's highest level, moved by r²SCAN's step from its k-point to the true top, and the gap of 0.9 eV is DD-RSH-CAM's by our DFT code. DD-RSH-CAM's share of exact exchange falls from 100% at short range to 7% at long range, which is the inverse of the crystal's electronic permittivity, and is half way between at 0.4 Å. Where a band edge is made of d levels whose shell isn't full, DD-RSH-CAM's gap can be far too wide: by 1 to 3 eV in the monoxides from MnO to NiO (Liu et al., 2020, J. Phys.: Condens. Matter 32, 015502). In our tests it is 0.7 eV too wide in TiO₂, whose shell is empty, and in LiCoO₂, whose cobalt has no moment, it is 6.5 eV where HSE06 gives 4.2.", "As the Fermi level rises through the gap, the defect's charge goes from +1 to 0. (+1/0) is shallow: no deeper state of its electron was found, and a hydrogen-like model with a calculated band mass of 0.61 free-electron masses binds it by roughly 0.034 eV. No negative state was found to be stable in the gap.", "Counting from the valence-band top, the study from r²SCAN's energies, in HSE06's gap of 0.9 eV, has (+1/0) shallow, about 0.034 eV from the conduction-band bottom by a hydrogen-like model.", "At a charge of +1, it has 1 Ru at 2.68 Å and 2 Mo at 2.74 to 2.77 Å, where Se had 1 Ru at 2.48 Å and 2 Mo at 2.52 Å, and lies 0.3 Å off the site.", "This method can miss carriers that trap themselves on low-spin Co in its oxides, so it may miss one on Ru here, and a shallow level may in truth be deep. At a charge of −1 the extra electrons spread widely from each of the search's usual starting structures that settled in PBEsol, whose conduction band lies too low. So four distorted starting structures were relaxed again at a k-point where that band lies 0.21 eV higher. None gave a settled structure with those electrons localised in the gap. A DX centre isn't ruled out.", "The remaining notes are on the crystal's structure and ground state.", "At its size, the gap in r²SCAN is typically 20 to 40% too narrow, by our tests, and can be under half the real one."]}, "run_times": {"this_property": ["Our DFT code, r²SCAN DFPT permittivity and Born charges with their ground state (14 atoms, 128 k-points, further k-points of its own for the field's response): 4.6 min on 16 vCPUs (AMD EPYC).", "Our DFT code, RPA@r²SCAN dielectric matrix at one q-point with its ground state (14 atoms, 2 k-points, 1,271 empty bands, 150 eV screening cutoff): 45 s on 16 vCPUs (AMD EPYC).", "Our DFT code, DD-RSH-CAM single point, 2 runs (14 atoms, 48 k-points): 7.1 to 7.2 min each on 16 vCPUs (AMD EPYC).", "Our DFT code, DD-RSH-CAM's screened stand-in single point with band energies (14 atoms, 48 k-points, bands at 1 k-point): 7.8 min on 16 vCPUs (AMD EPYC).", "Our DFT code, r²SCAN single point (14 atoms, 36 k-points): 13 s on 4 vCPUs (AMD EPYC).", "Our DFT code, HSE06 single point with band energies (14 atoms, 48 k-points, bands at 1 k-point): 6.0 min on 16 vCPUs (AMD EPYC).", "Our DFT code, HSE06 single point (14 atoms, 48 k-points): 3.4 min on 16 vCPUs (Intel Xeon).", "Our DFT code, r²SCAN single point with band energies (14 atoms, 72 k-points, bands at 4 k-points): 12 s on 16 vCPUs (Intel Xeon).", "Our DFT code, r²SCAN DFPT Γ-point phonons, permittivity and Born charges with their ground state (14 atoms, 128 k-points, further k-points of its own for the field's response): 6.6 min on 16 vCPUs (AMD EPYC).", "pydefect, finite-size charge corrections, 12 runs: 2 to 3 s each on 4 vCPUs (AMD EPYC), summing to 34 s.", "Its runs, timed or not, include those on the perfect crystal, and the semilocal search for the defect's structures."]}}